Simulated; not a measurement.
{"formula": "Li4ThSe4", "space_group": "C2/m", "property": "spin–orbit splittings at the band edges", "method": {"name": "r²SCAN with spin–orbit coupling", "program": "dft", "known_error": "In our tests on 11 semiconductors with no atom heavier than tellurium, r²SCAN's split-off energies were typically 5% under the measured ones (in Carrier and Wei, arXiv:cond-mat/0403409), while its gaps are usually too narrow, and its spin splittings have had only one test against measurement (Sakano et al., arXiv:1205.3005)."}, "notes": ["The bands, and so the gap, were made self-consistent with spin–orbit coupling, with no atom moved.", "The crystal has an inversion, which with time reversal keeps every level twofold, so no band's spins are split.", "Coordinates of k are in the reciprocal axes of the conventional cell.", "The remaining notes are on the crystal's structure and ground state.", "The gap in r²SCAN is typically 20 to 30% too narrow, by our tests."], "values": {"r²SCAN_gap_without_the_coupling_eV": 2.53, "r²SCAN_gap_with_the_coupling_eV": 2.49, "valence_top_at": "near k = (0.02, 0.19, 0.01)", "conduction_bottom_at": "zone-boundary point k = (1, 0, −0.5)", "valence_spin_splitting_meV": 0, "valence_spin_splitting_coefficient_α_eV_Å": 0, "conduction_spin_splitting_meV": 0, "conduction_spin_splitting_coefficient_α_eV_Å": 0}, "structure": {"cell": {"a": 13.313, "b": 4.153, "c": 9.954, "beta": 125.91}, "sites": [["Li", "4i", 0.2046, 0, 0.811], ["Li", "4i", 0.3446, 0, 0.624], ["Th", "2a", 0, 0, 0], ["Se", "4i", 0.2408, 0, 0.313], ["Se", "4i", 0.4185, 0, 0.1226]], "relaxed_in": "r²SCAN", "starting_structure": "a calculated one from the Alexandria database"}, "ground_state": {"method": "r²SCAN", "program": "dft", "energy_above_hull_meV_per_atom": 30, "magnetic_order": "none"}, "notes_on_the_results": {"notes": ["Without the coupling, neither edge is a threefold level that lies clear of the other bands, so no split-off energy is given."]}, "run_times": {"this_property": ["r²SCAN+SOC single point with band energies (9 atoms, 48 k-points, with a search for the band edges over many further k-points): 7 s on 16 vCPUs (AMD EPYC)."]}}